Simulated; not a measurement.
{"formula": "Ga2Se3", "space_group": "Cc", "property": "surface energy and band edges", "of": {"face": "(0 1 0)", "termination": "Se, with GaSe at 0.08 Å beneath it as cut"}, "method": {"name": "r²SCAN on a slab, with HSE06 for the band edges that are marked so", "program": "our DFT code", "known_error": "In our tests on ten faces, ionisation energies were on average 0.4 eV off in HSE06 and 0.8 in r²SCAN, and up to 1.1 and 1.7 too low (MgO), and seven faces' affinities 0.3 and 0.4 eV off on average, and up to 0.9 and 1.2; the surface energy is untested."}, "notes": ["The cut breaks 4.7 Ga–Se (2.46 Å) bonds per nm², for the two new faces together.", "The slab is bare and stoichiometric. A learned potential (PET-OMat) chose its cut and starting positions, from which r²SCAN relaxed it, with its middle held. A reconstruction may have been missed.", "The remaining notes are on the crystal's structure and ground state.", "The gap in r²SCAN is typically 20 to 30% too narrow, by our tests."], "caution": "The crystal's structure or ground state is in some doubt; see the notes after the results.", "values": {"surface_energy_J_per_m2": 0.38, "ionisation_energy_eV": 5.64, "electron_affinity_eV": 4.02, "ionisation_energy_hse06_eV": 5.94, "electron_affinity_hse06_eV": 3.83, "gap_at_face_eV": 1.62, "tensile_surface_stress_averaged_over_directions_N_per_m": -0.2, "outer_atoms_move_out_from_slab_middle_A": {"Se": 0.07}}, "structure": {"cell": {"a": 6.727, "b": 11.827, "c": 6.695, "beta": 108.64}, "sites": [["Ga", "4a", 0, 0.0852, 0], ["Ga", "4a", 0.0321, 0.2512, 0.5035], ["Se", "4a", 0.1341, 0.4146, 0.3634], ["Se", "4a", 0.145, 0.2566, 0.8899], ["Se", "4a", 0.1619, 0.0781, 0.3851]], "relaxed_in": "r²SCAN", "starting_structure": "a measured one from the Crystallography Open Database", "slab": {"atoms": 40, "thickness_A": 23.7, "surface_cell": {"a": 6.7, "b": 6.73, "gamma": 71.4}}}, "ground_state": {"method": "r²SCAN", "program": "our DFT code", "energy_above_hull_meV_per_atom": 0, "magnetic_order": "none"}, "notes_on_the_results": {"notes": ["Another cut of this face gives 0.46 J/m².", "The remaining notes are on the crystal's structure and ground state.", "Only estimates put some other structures of this formula higher, so one may still be lower. They rest partly on a stored DFT result in VASP's r²SCAN, shifted by a fit to the scale of our DFT code's r²SCAN, and partly on a structure that a learned potential relaxed, and DFT didn't."]}, "run_times": {"this_property": ["The learned potential PET-OMat, screening and relaxations of candidate slabs, 4 runs (at most 128 atoms): from 1.7 min (1 face) to 8.8 min (14 faces) on 16 vCPUs, summing to 15 min.", "Our DFT code, r²SCAN relaxation in a fixed cell, 7 runs (cell with vacuum): from 57 s (30 atoms, 9 k-points, 4 steps) to 10 min (30 atoms, 36 k-points, 4 steps) on 16 vCPUs, summing to 28 min.", "Our DFT code, r²SCAN single point, 8 runs: from 7 s (10 atoms, 54 k-points) to 51 s (30 atoms, 9 k-points, cell with vacuum) on 4 vCPUs (AMD EPYC), summing to 3.0 min.", "Our DFT code, r²SCAN single point, 19 runs: from 11 s (20 atoms, 36 k-points) to 11 min (50 atoms, 63 k-points, cell with vacuum) on 16 vCPUs, summing to 70 min.", "Our DFT code, r²SCAN single point (100 atoms, 35 k-points, cell with vacuum): 29 min on 32 vCPUs (AMD EPYC).", "Our DFT code, r²SCAN single point with band energies, 3 runs (40 atoms, bands at 20 k-points, cell with vacuum): from 94 s (9 k-points) to 25 min (72 k-points) on 16 vCPUs, summing to 29 min.", "Our DFT code, r²SCAN single point with band energies, 2 runs (10 atoms, bands at 1 k-point): 6 s (3×3×3 k-mesh) and 7 s (36 k-points) on 4 vCPUs (AMD EPYC).", "Our DFT code, HSE06 single point with band energies (10 atoms, 36 k-points, bands at 1 k-point): 79 s on 16 vCPUs (Intel Xeon).", "Our DFT code, HSE06 single point, 3 runs (30 atoms, cell with vacuum): from 5.1 min (4 k-points) to 12 min (9 k-points) on 16 vCPUs (AMD EPYC), summing to 24 min.", "Together these used 60 vCPU-hours.", "These runs were for 7 cuts of its faces together."]}}